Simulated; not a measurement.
{"subject": "Diffusion of one Rh adatom on monolayer MoTe₂", "series": ["Adatoms on monolayer MoTe₂, in which the adatom changes", "Rh adatoms on free-standing monolayers, in which the monolayer changes"], "substrate": "The cell has Mo₁₆Te₃₂ and one adatom, in 14.16 × 14.16 Å at 60°, and is 19.1 Å high. The sheet is free-standing, with no atom held, and its unstrained r²SCAN+rVV10 lattice constant is 3.540 Å. The clean slab was relaxed in each semilocal method, also from one random shake, which found nothing lower by over 0.02 eV.", "method": {"r²SCAN+rVV10": "Plane-wave PAW in the DFT code, with a cutoff of 450 eV (the middle of a smooth one), 2 × 2 k-points centred on Γ, Gaussian smearing of 0.01 eV extrapolated to zero, and a dipole correction. Spin is collinear, with a free moment. Each site and saddle is converged to 0.03 eV/Å on DFT's own forces, and each saddle's DFT curvature along its path is negative or nearly zero, unless a doubt says otherwise. Forces had an SCF tolerance of 1e-6 eV an atom, which is looser than the default. Each energy had the default, and the program's search for lower electronic states.", "rev-vdW-DF2": "Converged in the same way at its own lattice constant (-0.0%), with a cutoff of 420 eV. Its points began at r²SCAN+rVV10's, and it had no search of its own for other sites or paths.", "PBEsol": "Converged in the same way at its own lattice constant (-1.4%), with a cutoff of 420 eV. Its points began at r²SCAN+rVV10's, and it had no search of its own for other sites or paths.", "HSE06+D3(BJ)": "Single points on r²SCAN+rVV10's structures, at 420 eV, with the search for lower electronic states. D3 has its published weights, under which its coefficients can jump along a path, so the barriers are HSE06's without it. Only each route's highest saddle was repeated.", "search": "The learned potential PET-MAD-S v1.6.0 and then PET-OMat-S v1.0.0, corrected to this case's 27 r²SCAN+rVV10 points, proposed the structures. From 8 unlike places it found 2 sites and traced 2 paths between sites. Exchange with the surface's atoms isn't covered. Every energy here is DFT's, but which sites a saddle joins, and the stability of each point in other directions, rest on that corrected potential.", "left_out": "The energies have no zero-point or thermal part, and no spin–orbit coupling. The cell is neutral, and the surface has no defects but those named."}, "known_errors": ["Against 87 measured barriers on flat faces, mostly of metals, r²SCAN+rVV10's median error is 26% (0.08 eV), more often too high than too low, which misses our mark of 20%. Between cases that share an adatom or a substrate and differ by over 0.1 eV, it has the right order in 169 of 186 pairs, with a mean error of 47% of the mean difference. The measurements have errors too, and those of different laboratories sometimes differ severalfold. Only 9 of them aren't on metals (Ge(001), Si(001), TiO2(110), graphene), and there the median error is 31% (0.09 eV), or 26% in PBEsol.", "Against 26 measured adsorption energies of metal atoms, nearly all on metals, r²SCAN+rVV10's median error is 26% (0.53 eV; always guessing the measured median gives 15%), and it binds too strongly in 21. That misses our mark of 10%.", "A harder search from other starts, begun on another potential, was made for 10 random cases of this sort. It changed 1 of 8 barriers by over 0.03 eV (+0.03 eV), and 1 more had a value in only one of the searches. Rearranged structures are only met by chance, and it met one over 0.1 eV below the usual search's lowest in none of those cases. In one its lowest site was 0.4 eV (15%) higher.", "In 5 random cases on sheets, a wider cell changed barriers by a mean of 0.01 eV (2% of their mean size) and at most 0.02 eV, and adsorption energies by a mean of 0.03 eV (1% of their mean size) and at most 0.08 eV. In 1 case the larger cell gave no barrier."], "meanings": "An adsorption energy is from the clean slab and the free atom, and is negative where the atom binds. A barrier for hopping is the highest saddle on the lowest route that was found from the adatom's lowest site to a copy of it, less that site's energy. A structure counts as rearranged, and not as a site, if an atom of the slab has left its place, or if the adatom lies over 2 Å below where it would touch the slab from above (by covalent radii).", "energies_eV": {"barrier for hopping, in the easiest direction": {"r²SCAN+rVV10": 0.93, "rev-vdW-DF2": 0.881, "PBEsol": 1.004, "HSE06": 0.713}, "adsorption energy": {"r²SCAN+rVV10": -3.065, "rev-vdW-DF2": -3.372, "PBEsol": -3.927, "HSE06+D3(BJ)": -2.877}}, "agreement_between_methods": ["The barrier for hopping spans 0.291 eV among these 4 methods, or 33% of their mean size.", "The adsorption energy spans 1.050 eV among these 4 methods, or 32% of their mean size.", "They agree on the sign of each energy that more than one of them gives."], "rates_per_second": {"about": "At 25, 100, 250 and 400 °C, for crossing one copy of that saddle from the site that its barrier counts from, by transition-state theory with no tunnelling or recrossing. Every method takes r²SCAN+rVV10's prefactors, which treat the adatom alone, on a held slab, as a quantum harmonic oscillator. The prefactors haven't been checked against measurements, and an error of 0.1 eV in a barrier changes a rate 49-fold at 25 °C and 5.6-fold at 400 °C.", "hopping, in the easiest direction": {"prefactor": "8.6e12, 8.5e12, 8.4e12, 8.3e12 (from vibrations of 4.6, 5.0 and 5.0 THz at the site, and 3.0 and 4.6 THz across the saddle)", "r²SCAN+rVV10": "1.6e-3, 2.3e0, 9.2e3, 9.0e5", "rev-vdW-DF2": "1.1e-2, 1.1e1, 2.7e4, 2.1e6", "PBEsol": "9.2e-5, 2.3e-1, 1.8e3, 2.5e5", "HSE06": "7.6e0, 2.0e3, 1.1e6, 3.8e7", "fastest_over_slowest": "8.3e4, 8.5e3, 6.4e2, 1.5e2"}}, "routes_in_r²SCAN+rVV10": {"barrier for hopping, in the easiest direction": "Routes of this height span the whole plane. On the corrected potential one of them has 2 moves, of 2.1 and 2.1 Å, and advances by (-3.5, 0.0) Å."}, "sites_and_saddles_in_r²SCAN+rVV10": {"lowest site": {"place": "the site above Mo", "nearest_neighbours_A": "3 Te at 2.49, 1 Mo at 2.89", "height_over_the_clean_slab's_outermost_atom_A": 1.2, "most_displaced_atom_of_the_slab": "Te, by 0.20 Å", "adatom's_Bader_charge_e": -0.24, "adatom's_Hirshfeld_moment_muB": 0.53, "cell's_moment_muB": 1.0, "highest_filled_and_lowest_empty_level_at_the_sampled_k_points_from_the_vacuum_eV": {"r²SCAN+rVV10": [-4.8, -4.52], "HSE06+D3(BJ)": [-5.03, -4.04]}, "atoms_around_the_adatom_A": "Rh 0.00 0.00 0.00; Te 1.94 1.07 -1.13; Te -1.94 1.07 -1.13; Te 0.00 -2.24 -1.09; Mo 0.00 -0.01 -2.89; Te 0.00 4.06 -1.20"}, "saddle of the hop": {"energy_over_the_lowest_site_eV": 0.93, "place": "1.0 Å from a hexagon's centre", "nearest_neighbours_A": "2 Te at 2.52", "height_over_the_clean_slab's_outermost_atom_A": 1.81, "most_displaced_atom_of_the_slab": "Mo, by 0.08 Å", "adatom's_Bader_charge_e": -0.11, "adatom's_Hirshfeld_moment_muB": 0.74, "cell's_moment_muB": 1.0, "highest_filled_and_lowest_empty_level_at_the_sampled_k_points_from_the_vacuum_eV": {"r²SCAN+rVV10": [-4.4, -3.94], "HSE06+D3(BJ)": [-4.82, -3.46]}, "adatom's_rough_share_of_the_motion_along_the_path": 0.95, "atoms_around_the_adatom_A": "Rh 0.00 0.00 0.00; Te -0.83 1.50 -1.85; Te 0.89 -1.47 -1.85; Te -2.59 -1.50 -1.79; Te 2.69 1.55 -1.81; Mo 0.96 0.56 -3.68"}, "other site 1": {"energy_over_the_lowest_site_eV": 0.672, "place": "a hexagon's centre", "nearest_neighbours_A": "1 Te at 2.58, 2 Te at 2.59", "height_over_the_clean_slab's_outermost_atom_A": 1.64, "most_displaced_atom_of_the_slab": "Te, by 0.06 Å", "adatom's_Bader_charge_e": -0.1, "adatom's_Hirshfeld_moment_muB": 0.75, "cell's_moment_muB": 1.0, "highest_filled_and_lowest_empty_level_at_the_sampled_k_points_from_the_vacuum_eV": {"r²SCAN+rVV10": [-4.47, -4.12]}, "atoms_around_the_adatom_A": "Rh 0.00 0.00 0.00; Te 0.00 2.01 -1.62; Te -1.72 -1.04 -1.64; Te 1.72 -1.04 -1.64; Mo 1.77 1.00 -3.46; Mo -1.77 1.00 -3.46; Mo 0.00 -2.10 -3.46"}}, "clean_surface": {"band_edges_on_a_Γ_centred_3x3_mesh_from_the_vacuum_eV": {"r²SCAN+rVV10": [-5.07, -3.9], "HSE06+D3(BJ)": [-5.21, -3.7]}, "the_same_at_the_k_points_of_the_adatom's_runs,_which_can_miss_the_edges": {"r²SCAN+rVV10": [-5.17, -3.78], "HSE06+D3(BJ)": [-5.31, -3.57]}}, "free_atom": {"moment_muB": {"r²SCAN+rVV10": 3.0, "rev-vdW-DF2": 3.0, "PBEsol": 3.0, "HSE06+D3(BJ)": 3.0}}, "run_times": ["r²SCAN+rVV10 scan of a sheet's lattice constant in the DFT code (3 atoms): 17 s on 8 vCPUs (AMD EPYC).", "r²SCAN+rVV10 relaxation of a clean slab (48 atoms): 219 s on 16 vCPUs (AMD EPYC).", "search for sites and paths on the learned potential PET-MAD-S v1.6.0 (49 atoms): 69 s on 8 vCPUs (AMD EPYC).", "r²SCAN+rVV10 single points that steer the search in the DFT code, 4 runs (49 atoms): 20 to 53 s each on one H100.", "search for sites and paths on the learned potential PET-OMat-S v1.0.0, corrected to the DFT points so far, 3 runs (49 atoms): 71 to 173 s each on 8 vCPUs (AMD EPYC, Intel Xeon).", "r²SCAN+rVV10 points that settle a minimum, and its search for lower states, in the DFT code, 2 runs (49 atoms): 70 to 88 s each on one H100.", "r²SCAN+rVV10 points that settle a saddle, and its search for lower states, in the DFT code (49 atoms): 49 s on one H100.", "r²SCAN+rVV10 single point of a clean slab, with the search for lower states, in the DFT code (48 atoms): 441 s on 16 vCPUs (Intel Xeon).", "r²SCAN+rVV10 states of a free atom in the DFT code (1 atoms): 35 s on 8 vCPUs (AMD EPYC).", "r²SCAN+rVV10 single point of a clean slab, for its band edges, in the DFT code (48 atoms): 10 s on 32 vCPUs (Intel Xeon).", "r²SCAN+rVV10 single points for the adatom's vibrations in the DFT code, 2 runs (49 atoms): 24 to 27 s each on one H100.", "rev-vdW-DF2 scan of a sheet's lattice constant in the DFT code (3 atoms): 22 s on 8 vCPUs (AMD EPYC).", "rev-vdW-DF2 relaxation of a clean slab, 2 runs (48 atoms): 20 to 241 s each on 16 vCPUs (Intel Xeon 6975P-C, Intel Xeon Platinum 8488C).", "rev-vdW-DF2 single point of a clean slab, with the search for lower states, in the DFT code (48 atoms): 79 s on 16 vCPUs (AMD EPYC).", "rev-vdW-DF2 states of a free atom in the DFT code (1 atoms): 26 s on 8 vCPUs (AMD EPYC).", "rev-vdW-DF2 points that settle a minimum, and its search for lower states, in the DFT code (49 atoms): 47 s on one H100.", "rev-vdW-DF2 points that settle a saddle, and its search for lower states, in the DFT code (49 atoms): 44 s on one H100.", "PBEsol scan of a sheet's lattice constant in the DFT code (3 atoms): 17 s on 8 vCPUs (AMD EPYC).", "PBEsol relaxation of a clean slab, 2 runs (48 atoms): 15 to 191 s each on 16 vCPUs (AMD EPYC, Intel Xeon).", "PBEsol single point of a clean slab, with the search for lower states, in the DFT code (48 atoms): 82 s on 16 vCPUs (Intel Xeon).", "PBEsol states of a free atom in the DFT code (1 atoms): 15 s on 8 vCPUs (AMD EPYC).", "PBEsol points that settle a minimum, and its search for lower states, in the DFT code (49 atoms): 32 s on one H100.", "PBEsol points that settle a saddle, and its search for lower states, in the DFT code (49 atoms): 38 s on one H100.", "HSE06+D3(BJ) single point of a clean slab, with the search for lower states, in the DFT code (48 atoms): 46 s on one H100.", "HSE06+D3(BJ) states of a free atom in the DFT code (1 atoms): 34 s on 8 vCPUs (AMD EPYC).", "HSE06+D3(BJ) single point of a clean slab, for its band edges, in the DFT code (48 atoms): 9 s on one H100.", "HSE06+D3(BJ) single points, with the search for lower states, in the DFT code (49 atoms): 155 s on one H100."]}